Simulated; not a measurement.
{"formula": "Ba2InSbSe5", "space_group": "Cmc2_1", "property": "surface energy and band edges", "of": {"face": "(1 0 0)", "termination": "half a plane of Ba2InSbSe5, with Ba2InSbSe5 at 2.15 Å beneath it as cut"}, "method": {"name": "r²SCAN+rVV10 on a slab", "program": "dft"}, "notes": ["The cut leaves half of one plane on each side, and a face that ends in a whole plane can have very different values.", "The slab is bare and stoichiometric. A learned potential (PET-OMat) chose its cut and starting positions, from which r²SCAN+rVV10 relaxed it, with its middle held.", "The values leave out spin–orbit coupling.", "The remaining notes are on the crystal's structure and ground state.", "Without spin–orbit coupling, a narrow gap in r²SCAN+rVV10 of a compound of Sb, Te, Hg or Tl can be too wide as well as too narrow."], "caution": "Some of these results are doubtful; see the notes after them.", "structure": {"cell": {"a": 4.304, "b": 19.022, "c": 13.157}, "sites": [["Ba", "4a", 0, 0.1134, 0], ["Ba", "4a", 0, 0.1297, 0.3788], ["In", "4a", 0, 0.4393, 0.2418], ["Sb", "4a", 0, 0.218, 0.6658], ["Se", "4a", 0, 0.0439, 0.6306], ["Se", "4a", 0, 0.2836, 0.0252], ["Se", "4a", 0, 0.3104, 0.3213], ["Se", "4a", 0, 0.3545, 0.687], ["Se", "4a", 0, 0.4963, 0.9121]], "relaxed_in": "r²SCAN+rVV10", "starting_structure": "a measured one from the Crystallography Open Database", "slab": {"atoms": 144, "thickness_A": 17.2, "surface_cell": {"a": 13.16, "b": 19.02, "gamma": 90.0}}}, "values": {"surface_energy_J_per_m2": null, "ionisation_energy_eV": null, "electron_affinity_eV": null}, "ground_state": {"method": "r²SCAN+rVV10", "program": "dft", "energy_above_hull_meV_per_atom": 0, "magnetic_order": "none"}, "notes_on_the_results": {"notes": ["More than 3.5 Å below the face, neighbouring atoms move 0.6 Å against each other as the slab relaxes, so it may no longer be a piece of this crystal. So its figures are unreliable, and none is given as a value.", "The cut breaks 9.6 Ba–Se (3.25 to 3.50 Å), 3.2 Sb–Se (2.84 to 3.02 Å) and 1.6 In–Se (2.62 Å) bonds per nm², besides 0.8 Sb–Se (3.34 Å) contacts, for the two new faces together."], "on_the_method": {"known_error": "None applies, since it gives no value."}}, "run_times": {"this_property": ["The learned potential PET-OMat, first guess at the structure, which DFT may not use (18 atoms): 8 s on 4 vCPUs (AMD EPYC).", "The learned potential PET-OMat, screening and relaxations of candidate slabs, 4 runs (at most 128 atoms): from 68 s (1 face) to 8.6 min (14 faces) on 16 vCPUs (AMD EPYC), summing to 14 min.", "r²SCAN+rVV10 relaxation in a fixed cell, 11 runs (cell with vacuum): from 36 s (36 atoms, 4 k-points, 6 steps) to 8.2 min (144 atoms, 4 k-points, 8 steps) on 16 vCPUs (AMD EPYC), summing to 28 min.", "r²SCAN+rVV10 single point, 23 runs: from 18 s (18 atoms, 84 k-points) to 4.8 min (144 atoms, 6 k-points, cell with vacuum) on 16 vCPUs (AMD EPYC), summing to 41 min.", "r²SCAN+rVV10 single point, 5 runs: from 34 s (18 atoms, 30 k-points) to 43 s (18 atoms, 48 k-points) on 4 vCPUs (AMD EPYC), summing to 3.1 min.", "r²SCAN+rVV10 single point with band energies, 4 runs (cell with vacuum): from 2.9 min (54 atoms, 10 k-points, bands at 21 k-points) to 12 min (144 atoms, 6 k-points, bands at 9 k-points) on 16 vCPUs (AMD EPYC), summing to 27 min.", "r²SCAN+rVV10 single point with band energies, 2 runs (18 atoms, bands at 1 k-point): 23 s (20 k-points) and 34 s (40 k-points) on 4 vCPUs (AMD EPYC).", "HSE06 single point with band energies (18 atoms, 40 k-points, bands at 2 k-points): 65 s on 32 vCPUs (AMD EPYC).", "HSE06 single point, 2 runs (cell with vacuum): 57 s (36 atoms, 3 k-points) and 2.6 min (90 atoms, 1 k-point) on 16 vCPUs (AMD EPYC).", "Together these used 31 vCPU-hours.", "These runs were for 8 cuts of its faces together."]}}